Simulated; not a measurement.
{"material": "amorphous La₆₀Al₃₃Sc₇ oxynitride with 43% N", "family": "amorphous high-κ oxides", "design": {"base": "La", "second": "Sc", "second_percent": 7, "third": "Al", "third_percent": 33, "fourth": null, "fourth_percent": 0, "nitrogen": 43}, "nominal_atomic_percent": {"Al": 14.77, "La": 26.85, "N": 23.76, "O": 31.49, "Sc": 3.13}, "method": "One cell of this glass, which learned potentials quenched from the melt and DFT then relaxed. One cell's values scatter about the glass's. Springs kept the hot anions from pairing. So fast a quench leaves more disorder than a real glass has, and the composition may really crystallise or unmix. VASP then calculated the cells in r²SCAN+rVV10 at one k-point, without spin. A cell counts as relaxed if no force is over 0.15 eV/Å. A learned potential proposes how the ions follow a strain or a field, and directions in which it slides are pinned. That can leave one cell's modulus a fifth too high. The moduli are Voigt's averages, an upper bound. Neighbours are counted within 1.32 times the cation's usual distance to its three nearest anions, and their means are over the cations. The mean bond length averages each kind of bond's median. The formation energy is from the elements' crystals and molecules, whose runs had their own cutoff and k-meshes, with no correction. The electrons' responses are plain r²SCAN's. The spectrum is of independent electrons on a finer mesh, with the empty bands raised by HSE06's shift. Tauc's line is fitted where α is 30,000 to 200,000 per cm, and no gap is given where it ends well below the cells' lowest transitions. The index is at 633 nm, from ε∞ in a finite field, with that spectrum's dispersion.", "check_against_measurements": {"summary": "Against measurements on dense films and bulk glasses of oxides and oxynitrides, this method's mean error, and its root-mean-square error in a change, were: density 1% low and 5% (45 cases); Young's modulus 18% low and 21% (29 cases); index 1% high and 3% (34 cases); dielectric constant κ 3% low and 37% (76 cases); Tauc gap 13% low and 23% (31 cases, and 1 with no value). Over amorphous materials of all sorts, they were 1% high and 2% for 50 bond lengths, and 1% high and 13% for 53 coordination numbers. No formation energy or thermal conductivity was compared.", "properties": {"density": {"bar": "met", "least_change_taken_as_resolved": "12%"}, "Young's modulus": {"bar": "missed, with an error in a change of 21% (23% among films), against a bar of 11% and 64% for predicting no change", "least_change_taken_as_resolved": "26%"}, "refractive index": {"bar": "missed, with an error in a change of 4.1% among films, against a bar of 3.5% and 19% for predicting no change", "least_change_taken_as_resolved": "7%"}, "dielectric constant κ": {"bar": "missed, with an error in a change of 37% (45% among films), against a bar of 15% and 90% for predicting no change", "least_change_taken_as_resolved": "57%"}, "Tauc gap": {"bar": "missed, with an error in a change of 23%, against a bar of 9% and 39% for predicting no change", "least_change_taken_as_resolved": "26%"}, "mean bond length": {"bar": "missed, with an error in a change of 2.7% among films, against a bar of 2% and 22% for predicting no change", "least_change_taken_as_resolved": "4%"}, "mean coordination number": {"bar": "missed, with an error in a change of 13% (15% among films), against a bar of 10% and 69% for predicting no change", "least_change_taken_as_resolved": "17%"}}}, "known_limit": "In the comparison with measurements, five of nine films with much La or Zr had a calculated κ of 1.6 to 1.8 times the measured one, though two of LaLuO₃ had a third too little. So a rise in κ that comes from adding either may not be real.", "atoms_in_the_cell": {"Al": 15, "La": 28, "N": 24, "O": 33, "Sc": 3}, "density_g_per_cm3": 5.361, "youngs_modulus_gpa": 95.689, "mean_coordination": 5.283, "mean_bond_length_angstrom": 2.304, "formation_energy_ev_per_atom": -2.63, "static_dielectric_constant": 22.627, "refractive_index": 2.249, "tauc_gap_ev": 3.206, "bulk_modulus_gpa": 84.14, "shear_modulus_gpa": 36.51, "electronic_dielectric_constant": 4.775, "hse06_gap_between_levels_at_gamma_ev": 3.301, "failures": [], "structure_from_the_learned_potential": {"cubic_cell_side_angstrom": 11.817, "positions_angstrom": {"Al": [[6.271, 5.067, 6.699], [3.026, 3.658, 2.492], [0.44, 11.409, 7.621], [0.544, 10.864, 10.83], [2.464, 2.091, 7.217], [7.337, 9.393, 2.802], [6.03, 1.917, 6.406], [4.112, 5.294, 0.049], [2.152, 7.943, 0.045], [6.771, 5.815, 9.91], [4.02, 2.961, 5.33], [7.044, 10.767, 5.614], [5.213, 8.255, 5.037], [2.359, 6.138, 1.882], [2.926, 9.99, 10.4]], "La": [[9.934, 9.469, 5.352], [1.674, 4.628, 9.699], [7.302, 8.534, 11.71], [10.544, 5.996, 6.606], [9.154, 0.918, 7.006], [4.171, 9.444, 2.16], [1.309, 8.656, 4.225], [1.552, 0.107, 2.155], [0.04, 3.893, 1.364], [4.901, 2.808, 9.013], [10.186, 5.998, 10.643], [0.842, 8.103, 8.278], [5.586, 0.94, 2.949], [8.381, 3.315, 4.536], [5.746, 5.697, 3.432], [7.741, 3.266, 0.805], [2.872, 6.065, 6.056], [10.995, 9.025, 1.124], [3.635, 1.504, 11.673], [5.869, 10.915, 8.542], [3.3, 10.904, 6.151], [7.539, 7.863, 7.071], [4.438, 7.528, 9.367], [9.43, 6.363, 3.016], [9.722, 0.592, 2.557], [10.523, 1.677, 10.652], [9.481, 9.874, 9.193], [0.586, 3.455, 4.75]], "N": [[3.861, 2.484, 3.597], [11.473, 11.425, 9.303], [6.642, 10.441, 1.389], [0.721, 7.032, 5.958], [9.975, 1.527, 4.92], [4.045, 5.15, 1.869], [8.15, 4.703, 10.377], [1.272, 0.887, 6.572], [5.546, 9.805, 5.979], [11.394, 11.256, 0.555], [7.769, 4.844, 2.742], [2.412, 6.118, 11.635], [4.275, 1.476, 6.759], [1.893, 7.989, 1.903], [2.533, 3.683, 6.213], [8.088, 10.424, 7.14], [1.177, 9.049, 10.714], [11.396, 10.481, 3.687], [3.85, 9.767, 8.849], [5.813, 3.617, 5.639], [6.945, 7.577, 9.321], [5.996, 8.181, 3.305], [1.588, 4.846, 3.03], [5.631, 6.646, 6.006]], "O": [[2.155, 2.641, 1.223], [11.637, 5.936, 8.845], [10.728, 6.046, 1.062], [2.678, 6.478, 8.347], [8.76, 8.547, 2.056], [3.761, 8.848, 11.559], [9.798, 2.611, 8.553], [5.945, 4.921, 8.506], [3.854, 11.726, 1.594], [5.864, 1.78, 0.805], [6.896, 0.741, 5.461], [7.995, 10.368, 4.151], [8.095, 4.968, 6.926], [0.374, 1.632, 3.313], [1.325, 9.947, 6.98], [2.563, 2.503, 8.941], [2.237, 11.516, 10.995], [8.369, 1.251, 11.274], [9.133, 7.308, 5.211], [11.623, 3.862, 10.89], [10.141, 8.21, 7.737], [10.811, 11.188, 6.598], [10.037, 2.511, 1.199], [3.998, 3.856, 10.855], [7.013, 2.117, 7.885], [7.346, 10.41, 10.311], [7.777, 1.859, 2.8], [2.689, 10.626, 3.877], [10.376, 4.674, 4.556], [5.546, 6.142, 11.206], [9.594, 8.418, 11.092], [5.367, 0.726, 10.134], [3.473, 8.04, 4.746]], "Sc": [[6.796, 0.121, 11.629], [8.206, 3.71, 8.562], [11.719, 0.364, 4.977]]}}, "structure_relaxed_by_dft": {"cubic_cell_side_angstrom": 11.792, "positions_angstrom": {"Al": [[6.283, 5.078, 6.722], [3.023, 3.667, 2.485], [0.447, 11.384, 7.583], [0.518, 10.839, 10.778], [2.445, 2.072, 7.222], [7.323, 9.375, 2.803], [6.016, 1.922, 6.405], [4.122, 5.308, 0.048], [2.138, 7.928, 0.034], [6.768, 5.808, 9.923], [4.012, 2.959, 5.353], [7.031, 10.779, 5.602], [5.225, 8.23, 5.02], [2.35, 6.136, 1.869], [2.907, 9.974, 10.376]], "La": [[9.904, 9.45, 5.298], [1.683, 4.611, 9.678], [7.267, 8.508, 11.681], [10.513, 5.951, 6.595], [9.179, 0.915, 6.997], [4.176, 9.4, 2.155], [1.303, 8.619, 4.215], [1.533, 0.064, 2.106], [0.016, 3.901, 1.385], [4.876, 2.826, 8.967], [10.163, 6.01, 10.613], [0.846, 8.08, 8.242], [5.565, 0.91, 2.943], [8.361, 3.262, 4.53], [5.686, 5.622, 3.471], [7.707, 3.254, 0.817], [2.897, 6.04, 6.036], [10.984, 8.998, 1.135], [3.611, 1.52, 11.63], [5.847, 10.918, 8.519], [3.304, 10.887, 6.119], [7.529, 7.89, 7.071], [4.439, 7.528, 9.335], [9.378, 6.349, 3.033], [9.666, 0.534, 2.49], [10.501, 1.682, 10.639], [9.463, 9.872, 9.187], [0.613, 3.441, 4.74]], "N": [[3.922, 2.556, 3.598], [11.442, 11.399, 9.249], [6.624, 10.445, 1.421], [0.73, 6.991, 5.943], [9.966, 1.481, 4.88], [4.033, 5.164, 1.863], [8.137, 4.686, 10.397], [1.25, 0.899, 6.544], [5.53, 9.808, 5.921], [11.328, 11.244, 0.51], [7.718, 4.813, 2.752], [2.421, 6.116, 11.602], [4.256, 1.472, 6.743], [1.86, 7.987, 1.885], [2.526, 3.677, 6.243], [8.052, 10.441, 7.138], [1.166, 9.036, 10.685], [11.364, 10.416, 3.618], [3.835, 9.741, 8.826], [5.782, 3.635, 5.69], [6.95, 7.558, 9.295], [6.009, 8.138, 3.296], [1.598, 4.845, 3.033], [5.622, 6.659, 6.038]], "O": [[2.156, 2.665, 1.219], [11.62, 5.897, 8.816], [10.696, 6.071, 1.071], [2.69, 6.453, 8.313], [8.767, 8.553, 2.091], [3.744, 8.84, 11.537], [9.78, 2.621, 8.534], [5.967, 4.915, 8.521], [3.834, 11.685, 1.566], [5.827, 1.775, 0.808], [6.866, 0.766, 5.43], [7.966, 10.367, 4.143], [8.106, 4.946, 6.937], [0.418, 1.597, 3.307], [1.327, 9.926, 6.919], [2.543, 2.464, 8.951], [2.203, 11.496, 10.965], [8.349, 1.221, 11.267], [9.124, 7.267, 5.209], [11.616, 3.848, 10.882], [10.107, 8.171, 7.754], [10.803, 11.134, 6.557], [10.009, 2.507, 1.199], [4.034, 3.872, 10.824], [7.014, 2.094, 7.87], [7.299, 10.384, 10.299], [7.752, 1.817, 2.79], [2.686, 10.616, 3.868], [10.351, 4.634, 4.519], [5.556, 6.177, 11.208], [9.549, 8.387, 11.065], [5.355, 0.745, 10.105], [3.492, 8.012, 4.687]], "Sc": [[6.752, 0.125, 11.604], [8.17, 3.691, 8.578], [11.71, 0.333, 4.927]]}}, "run_times": ["melt and quench on the learned potential PET-MAD-S 1.6 (with VASP's single points, to correct its pressure), 6 runs (96 to 103 atoms): 5,453 to 6,613 s each on 4 vCPUs (AMD EPYC).", "r²SCAN+rVV10 relaxation in VASP, 6 runs (96 to 103 atoms): 786 to 2,583 s each on 16 vCPUs (AMD EPYC, Intel Xeon).", "r²SCAN response to a field in VASP, 4 runs (96 to 103 atoms): 2,902 to 6,145 s each on 16 vCPUs (AMD EPYC).", "r²SCAN+rVV10 force constants in VASP, 4 runs (96 to 103 atoms): 1,264 to 1,486 s each on 16 vCPUs (AMD EPYC, Intel Xeon).", "r²SCAN+rVV10 elastic constants in VASP, 6 runs (96 to 103 atoms): 1,533 to 5,117 s each on 16 vCPUs (AMD EPYC, Intel Xeon).", "HSE06 levels in VASP, 4 runs (96 to 103 atoms): 490 to 674 s each on 16 vCPUs (AMD EPYC).", "r²SCAN optical spectrum in VASP, 4 runs (96 to 103 atoms): 1,104 to 2,170 s each on 16 vCPUs (AMD EPYC)."]}